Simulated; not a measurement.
{"formula": "Ca2LaMn4AmO12", "space_group": "Pm", "property": "relaxed structure and formation energy", "method": {"name": "r²SCAN+U (U = 1.7 eV on Mn)", "program": "dft", "known_error": "On oxides and halides with a U in our tests, it missed measured formation enthalpies by 0.03 eV per atom and volumes by 1% on average."}, "notes": ["DFT took every step of the relaxation. No distortion of lower symmetry was looked for, except any that an order of spins or orbitals brings, so the crystal may be unstable against one.", "The values with spin–orbit coupling rest on a further run, with no atom moved and the spins started along c. All the others leave it out. With Pa to Cm we haven't tested the coupling's effect on the formation energy against measurement, and it can differ much between functionals and between programs.", "The hull is built from a list of measured and predicted phases of these elements, in the same method. Most of those were relaxed by a learned potential and then loosely by DFT, which in a few left the potential's cell as it was.", "The energies of the metals with a U, and of O₂, F₂ and Cl₂, each have a shift that is fitted to measured formation enthalpies.", "The density takes Am's mass number as 243.", "The states at the Fermi level are averaged over about 0.1 eV.", "A label such as Ca1 counts that element's sites, in the structure's order.", "Our list of phases has no other structure of this formula, so none was compared.", "Nearly all the compounds of Am from which the hull is built are copies of like elements' compounds, so a missing competing phase is likelier than usual.", "A partly filled 5f shell has several states in r²SCAN, and a calculation can end in one that is up to 0.1 eV per atom above the lowest, with another gap and another ranking of the magnetic orders. In our tests against measurement, r²SCAN bound trivalent americium too weakly, by about 0.8 eV for each Am atom, and tetravalent by 0.4. So it can make americium divalent where it really isn't.", "The moments on americium are the spins alone, without the orbital moment. In trivalent americium, the usual kind, the orbital moment cancels the spin, so americium may really have no moment.", "Americium has no stable isotope, so this crystal is radioactive.", "r²SCAN puts the filled 5f levels of americium too high and the empty ones too low, which can close a gap, and then makes its magnetic order unreliable.", "r²SCAN+U can choose the wrong magnetic order, or give one to a crystal that really has none."], "caution": "Some of these results are doubtful; see the notes after them.", "structure": {"cell": {"a": 5.381, "b": 7.659, "c": 5.428, "beta": 90.59}, "sites": [["Ca", "1a", 0, 0, 0], ["Ca", "1b", 0.5008, 0.5, 0.4193], ["La", "1a", 0.5129, 0, 0.4908], ["Mn", "2c", 0.007, 0.2522, 0.4588], ["Mn", "2c", 0.5072, 0.2512, 0.9603], ["Am", "1b", 0.0096, 0.5, 0.9246], ["O", "1a", 0.0658, 0, 0.4442], ["O", "1a", 0.4383, 0, 0.9512], ["O", "1b", 0.5798, 0.5, 0.9768], ["O", "1b", 0.9375, 0.5, 0.4749], ["O", "2c", 0.2145, 0.288, 0.1655], ["O", "2c", 0.2968, 0.2899, 0.6701], ["O", "2c", 0.7176, 0.2194, 0.2487], ["O", "2c", 0.7999, 0.2187, 0.7538]], "relaxed_in": "r²SCAN+U (U = 1.7 eV on Mn)", "before_relaxation": {"source": "a guess, made by putting other elements into another crystal's structure, with its cell estimated from like compounds, by learned potentials and a fit to DFT's volumes", "space_group": "Pm", "cell": {"a": 5.396, "b": 7.582, "c": 5.408, "beta": 90.09}, "sites": [["Ca", "1a", 0, 0, 0], ["Ca", "1b", 0.4997, 0.5, 0.4331], ["La", "1a", 0.5123, 0, 0.4946], ["Mn", "2c", 0.0057, 0.2514, 0.4659], ["Mn", "2c", 0.5061, 0.2508, 0.968], ["Am", "1b", 0.0129, 0.5, 0.9317], ["O", "1a", 0.0736, 0, 0.451], ["O", "1a", 0.4304, 0, 0.9549], ["O", "1b", 0.5814, 0.5, 0.983], ["O", "1b", 0.9295, 0.5, 0.4853], ["O", "2c", 0.2216, 0.2888, 0.1827], ["O", "2c", 0.2886, 0.2924, 0.6843], ["O", "2c", 0.7227, 0.215, 0.2505], ["O", "2c", 0.7917, 0.2119, 0.7532]]}}, "values": {"formation_energy_eV_per_atom": -2.724, "energy_above_hull_meV_per_atom": 18, "band_gap_eV": 0.0, "states_at_fermi_level_per_eV_per_atom": 0.24, "unenhanced_sommerfeld_coefficient_mJ_per_K2_per_mol_of_atoms": 0.56, "density_g_per_cm3": 6.49, "volume_Å3_per_atom": 11.18, "magnetic_order": "ferromagnetic", "kind_of_order_is_decided_in_this_method": false, "net_moment_μB_per_formula_unit": 20.0, "formation_energy_with_spin_orbit_eV_per_atom": -2.736, "band_gap_with_spin_orbit_eV": 0.0, "states_at_fermi_level_with_spin_orbit_per_eV_per_atom": 0.27, "dimensions_of_bonding": 3, "is_polar": true, "nearest_neighbours_Å": {"Mn–O": 1.94, "Am–O": 2.33, "Ca–O": 2.37, "La–O": 2.41}, "neighbours": {"Ca1 and Ca2": "10 O (8 at 2.37 to 2.65 and 2 at 3.03 to 3.05 Å) [2 more O at 3.24 to 3.28 Å]", "La": "10 O at 2.41 to 2.99 Å [2 more O at 3.24 Å]", "Mn1 and Mn2": "6 O at 1.94 to 1.98 Å [MnO₆ octahedron]", "Am": "10 O (8 at 2.33 to 2.63 and 2 at 3.02 to 3.08 Å) [2 more O at 3.20 Å]", "O1": "2 Mn at 1.96 Å (161° apart), 2 La at 2.42 and 2.99 Å and 2 Ca at 2.43 and 3.04 Å", "O2": "2 Mn at 1.96 Å (158° apart), 1 Ca at 2.38 Å and 2 La at 2.54 and 2.95 Å", "O3": "2 Mn at 1.95 Å (156° apart), 1 Am at 2.33 Å and 2 Ca at 2.44 and 3.05 Å", "O4": "2 Mn at 1.94 Å (157° apart), 1 Ca at 2.37 Å and 2 Am at 2.47 and 3.02 Å", "O5": "2 Mn at 1.96 and 1.97 Å (155° apart), 1 Am at 2.35 Å and 2 Ca at 2.62 and 2.64 Å", "O6 and O8": "2 Mn at 1.95 to 1.98 Å (155 to 156° apart), 1 Ca at 2.38 to 2.39 Å, 1 Am at 2.60 to 2.63 Å and 1 La at 2.68 to 2.69 Å", "O7": "2 Mn at 1.94 Å (157° apart), 1 La at 2.41 Å and 2 Ca at 2.62 and 2.65 Å"}, "shortest_distances_of_other_pairs_Å": {"Ca–Mn": 3.14, "Mn–Am": 3.16, "La–Mn": 3.19, "Ca–Am": 3.75, "Ca–La": 3.76, "Mn–Mn": 3.8}, "lowest_mixture_of_other_formulas": [{"formula": "CaLaMn2O6", "space_group": "Pmn2_1", "share_of_atoms": 0.5, "formation_energy_eV_per_atom": -2.8, "structure_is_from": "the Materials Project"}, {"formula": "CaMn2O4", "space_group": "Pbcm", "share_of_atoms": 0.35, "formation_energy_eV_per_atom": -2.469}, {"formula": "AmO2", "space_group": "Fm-3m", "share_of_atoms": 0.15, "formation_energy_eV_per_atom": -3.191}], "energy_above_that_mixture_meV_per_atom": 18}, "notes_on_the_results": {"notes": ["Through its 10 O, Ca1 shares faces with 2 La and 4 Mn, edges with 2 La, 4 Mn and 2 Am, and corners with 8 Ca. Through its 10 O, Ca2 shares faces with 4 Mn and 2 Am, edges with 2 La, 4 Mn and 2 Am, and corners with 8 Ca. Through its 10 O, La shares faces with 2 Ca and 4 Mn, edges with 4 Ca and 4 Mn, and corners with 4 La and 4 Am. Through its 6 O, each Mn shares faces with 2 Ca, 1 La and 1 Am, edges with 2 Ca, 1 La and 1 Am, and corners with 6 Mn (Mn–O–Mn 155 to 161°). Through its 10 O, Am shares faces with 2 Ca and 4 Mn, edges with 4 Ca and 4 Mn, and corners with 4 La and 4 Am.", "The formation energy is relative to fcc Ca, double hcp La, Mn's fitted energy, distorted double hcp Am (antiferromagnetic in r²SCAN, unlike the real metal) and O₂'s fitted energy.", "The relaxed crystal is itself among the listed phases, one built by analogy with a form of Ca₂LaNdMn₄O₁₂.", "The magnetic order is undecided, since the lowest states are too close to rank with confidence.", "Occupations of the d shells' natural orbitals, out of 1 for each spin, with U = 1.7 eV on Mn: Mn1, majority 1.00, 0.99 × 2, 0.68, 0.63 and minority 0.23, 0.22, 0.10, 0.09 × 2; Mn2, majority 0.99 × 3, 0.66, 0.64 and minority 0.23 × 2, 0.10, 0.09 × 2.", "The electrons with a U may settle in several states, and this is the lowest that a search found in this cell.", "The crystal comes out as a metal with its U, which suits insulators: a U favours moments, and an order of charges or orbitals that would open a gap can be missed."]}, "run_times": {"relaxation_and_ground_state": ["r²SCAN+U single point, 12 runs (20 atoms, spin-polarised): from 56 s (24 k-points, light settings) to 2.3 min (36 k-points) on 4 vCPUs (Intel Xeon), summing to 19 min.", "r²SCAN+U single point, 45 runs (spin-polarised): from 19 s (20 atoms, 96 k-points, light settings) to 4.1 min (20 atoms, 392 k-points) on 16 vCPUs, summing to 46 min.", "r²SCAN+U search for the lowest filling of the orbitals, 2 runs (20 atoms, 12 k-points, spin-polarised, light settings): 59 s to 3.5 min each on 4 vCPUs (Intel Xeon).", "r²SCAN+U relaxation, 5 runs (spin-polarised): from 4.9 min (20 atoms, 200 k-points, 8 steps) to 36 min (20 atoms, 180 k-points, 12 steps) on 16 vCPUs, summing to 88 min.", "r²SCAN+U single point with band energies, 2 runs (20 atoms, 392 k-points, spin-polarised): 2.0 min (bands at 10 k-points) and 2.6 min (bands at 260 k-points) on 16 vCPUs (AMD EPYC).", "r²SCAN+U single point with density of states (20 atoms, 108 k-points, 864-point k-mesh for the density of states, spin-polarised): 75 s on 16 vCPUs (AMD EPYC).", "r²SCAN+U+SOC single point with density of states (20 atoms, 108 k-points, 864-point k-mesh for the density of states): 24 min on 16 vCPUs (Intel Xeon).", "Together these used 45 vCPU-hours."]}}